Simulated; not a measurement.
{"formula": "Eu3In2P4", "space_group": "Pnnm", "property": "the gap and the moments in HISS, a hybrid with two range separations", "method": {"name": "a middle-range hybrid, starting from the crystal as relaxed in r²SCAN+rVV10", "program": "our DFT code", "run_in": "HISS", "in_general": "HISS has exact exchange only at middle range (Lucero et al., 2012). Spin–orbit coupling and zero-point motion are left out. Allowing for those, in our tests it usually beat HSE06 in main-group semiconductors above 1.5 eV (tetrahedral ones mostly within 0.3), copper and silver halides, and wide-gap ionic crystals, though there it stays too narrow. Narrower gaps were too wide, and transition-metal oxides' by up to 3 eV. Our DFT code gives the levels and the moments, and our own scripts find the band edges among them.", "caveats": ["With divalent europium a hybrid's gap can depend on the code. In HSE06, on the same structures of 18 such crystals, VASP's gap was 6 to about 75% narrower than that of our DFT code, with a median of 13%. The difference was mostly about 0.2 eV, so it matters most in narrow gaps. Our DFT code is probably nearer to HSE06's own result, since its all-electron and PAW gaps agreed within 3% in three such crystals, though no independent code has confirmed that.", "The authors of HISS fitted its three parameters partly to the band gaps of a small set of solids, and this crystal may have been among them."]}, "notes": ["Our DFT code calculated the crystal as relaxed in r²SCAN+rVV10, with no atom moved and in its magnetic order, in HISS, which has exact exchange only at middle range, on PBE: at most 36%, where two electrons are 0.8 Å apart, and none where they meet or are far apart."], "structure": {"cell": {"a": 6.549, "b": 15.943, "c": 4.272}, "sites": [["Eu", "2a", 0, 0, 0], ["Eu", "4g", 0.2903, 0.1974, 0], ["In", "4g", 0.1425, 0.4114, 0], ["P", "4g", 0.2301, 0.8298, 0], ["P", "4g", 0.2472, 0.5692, 0]], "relaxed_in": "r²SCAN+rVV10", "starting_structure": "a measured one from the Crystallography Open Database"}, "values": {"band_gap_by_HISS_in_eV": 0.59, "excess_of_the_least_direct_gap_over_the_band_gap_by_HISS_in_eV": 0}, "notes_on_the_results": {"notes": ["Band gap (HISS): 0.59 eV, direct, at Γ. Both edges belong to the majority spin. With divalent europium the gap in other hybrids depends on the code: VASP's is usually narrower than our DFT code's.", "Band gap (r²SCAN+rVV10): none, as the valence and conduction bands overlap, by at least 0.13 eV. The density of states at the Fermi level, averaged over about 0.1 eV, is 0.14 per eV per atom. Its spin polarisation is 71%, in favour of the majority spin. It isn't a half-metal: the minority spin has a gap of 1.16 eV, but the Fermi level lies 0.07 eV above it. But r²SCAN puts europium's filled 4f states too high, which often closes a gap, and makes what is said of the two spins unreliable. The electrons here nearly fill whole bands, so the real crystal may well be a semiconductor.", "Moments in HISS: Eu1 6.86 (6.73 before), Eu2 6.89 (6.80 before) μB, with a net moment of 21.00 μB per formula unit."]}, "run_times": {"this_calculation": ["Our DFT code, HISS single point with band energies, 3 runs (18 atoms, 32 k-points, spin-polarised): from 6.0 min (bands at 4 k-points) to 9.6 min (bands at 9 k-points) on 32 vCPUs (AMD EPYC), summing to 24 min.", "Our DFT code, PBEsol+U single point, 2 runs (18 atoms, 8 k-points, spin-polarised): 13 to 19 s each on 4 vCPUs (Intel Xeon).", "Our DFT code, PBEsol+U search for the lowest filling of the orbitals (18 atoms, 8 k-points, spin-polarised, light settings): 90 s on 4 vCPUs (Intel Xeon).", "Together these used 13 vCPU-hours."]}}